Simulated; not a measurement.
{"material": "amorphous SiO₂/largely crystalline HfO₂ with an oxide layer of 75% Ti and 25% Pr", "family": "dipole layers between amorphous silica and largely crystalline hafnia", "design": {"dopant": "Ti", "codopant": "Pr", "share": 25}, "added_cations_1e14_per_cm2": {"Pr": 1.81, "Ti": 5.44}, "method": "Learned potentials made this structure. NEP89 quenched the two films, and PET-MAD relaxed them, and then, with every mass set to 25 u, melted the middle of the stack at 5000 K, held it at 3200 K for 4.5 ps, cooled it to 1400 K in 9 ps and then to 100 K, and relaxed it. r²SCAN in our DFT code at 500 eV (PAW, Γ point, dipole correction) then relaxed it for up to 12 steps, towards 0.12 eV/Å. Atoms tagged 0 stayed where the potentials put them, and those tagged 2 moved as one body. The undoped stacks' and crystalline oxides' values were calculated beforehand in our DFT code, with the same PAW files. A threshold shift is the vacuum step of a blank, which is the same stack with a layer of HfO₂, less this stack's. The learned potential is poor for open 4f shells, so it melted La in place of Pr, and only the DFT relaxation tells the two apart. There Pr is trivalent, with its 4f electrons held in the core, so their levels are left out of the gap.", "check_against_measurements": "This method missed its check: for six elements, differences between mean shifts were 0.32 V off, where 0.25 was allowed and predicting no change gives 0.44. That supports a large change's direction, and not its size. The other quantities are unchecked. No measured shift was compared for Pr. Measured with Ti alone, in other stacks: about +0.25 V for 1 nm of its oxide (Maeng et al., Applied Physics Letters 96, 082905, 2010).", "limits": "There is no silicon channel, gate metal or fixed charge, and the layer was put at the interface by hand. The potentials have no explicit long-range electrostatics. PET-MAD's energies favour large dipoles more than r²SCAN's do, so it probably exaggerates differences between layers. The slab's free faces can set its gap. The melt's height is fixed by an assumed volume for each oxide, which the added thickness mostly repeats.", "note": "This is one small glass. Its step scatters from glass to glass by 0.6 to 1.2 V, depending on the layer, so only the mean of many is a prediction. A state's shares are as our DFT code divides it among the atoms, and another division would give other shares.", "caution": "Some of these results are doubtful; see the notes after them.", "zero_of_the_shifts": "The blank only adds HfO₂ to HfO₂, which should shift nothing, yet its vacuum step lies 0.26 ± 0.05 V from that of the stack with no layer, for an unknown cause. So the zero of these shifts is unsure by about that much, and those from the blank were mostly more negative than the measured ones. This layer's mean shift is negative from the blank and positive from the stack with no layer, so the calculation doesn't show which way it moves a threshold.", "threshold_shift_of_all_cells_V": {"mean": -0.144, "standard_error": 0.068, "cells": 127, "mean_from_the_stack_with_no_layer": 0.122}, "r2SCAN": {"vacuum_step_hafnia_less_silica_eV": -1.534, "slab_gap_eV": 3.151, "highest_filled_state_shares": {"O": 0.95, "Si": 0.0, "Hf": 0.05, "Ti": 0.0, "Pr": 0.0}, "lowest_empty_state_shares": {"O": 0.21, "Si": 0.01, "Hf": 0.01, "Ti": 0.77, "Pr": 0.0}, "threshold_shift_V": -0.257, "largest_force_left_eV_per_angstrom": 0.084, "dopants": {"Pr": {"effective_coordination_number": 6.17, "oxygen_bond_angstrom": 2.414, "share_of_its_oxygens_on_Si": 0.45, "share_of_its_oxygens_on_Hf": 0.55}, "Ti": {"effective_coordination_number": 4.36, "oxygen_bond_angstrom": 1.874, "share_of_its_oxygens_on_Si": 0.43, "share_of_its_oxygens_on_Hf": 0.38}}, "Si_O_Si_bridges": 41, "oxygens_on_one_Si": 14, "O_O_bonds": 0}, "structure_from_the_learned_potentials": {"cell_angstrom": [10.5, 10.5, 29.0], "elements": "O O Si O Si O Si O O O O Si O Si O O Si O O O O O O Si O O O O Si O O O Si Si Si O O Si O O Si O Si O O Si Si O O Si O Si Si O Si Si O O O O O O O O O O O Si O O Si Si Hf O O Hf O Hf Hf O O O O O O Hf O Hf O O O O O Hf Hf O Hf Hf O O Hf Hf O O Hf Hf Hf O O Hf O Hf O O O O O O Hf Hf O O O Hf O Hf O O O O O O O O O O O O Hf O O O Hf Hf Ti O O Ti O O Ti O O Pr O O O Pr O O O Ti O Ti O O Ti", "tags": "11100011000100101010111111001111011110100100110001010000101110011011010122222211221222221121222212211121121121211122221212121121112111112112112111111111111111111111111", "positions_angstrom": [[6.972, 2.789, 10.316], [3.185, 5.684, 10.003], [0.386, 6.21, 10.776], [10.055, 2.446, 8.951], [4.059, 4.326, 6.001], [10.076, 6.903, 7.792], [3.119, 6.3, 11.511], [0.623, 0.137, 12.371], [9.13, 8.247, 5.914], [6.52, 6.773, 7.755], [8.006, 0.011, 5.846], [4.329, 8.834, 10.546], [5.602, 4.932, 5.935], [1.937, 6.441, 5.693], [0.984, 7.365, 9.766], [5.473, 0.71, 6.583], [6.786, 5.461, 16.455], [7.048, 4.171, 7.987], [8.718, 1.86, 12.374], [9.766, 10.467, 7.699], [9.156, 0.384, 10.207], [5.556, 8.013, 9.9], [3.724, 9.607, 9.266], [3.391, 0.682, 9.335], [2.184, 3.388, 9.333], [9.471, 6.531, 11.507], [3.003, 5.303, 5.155], [2.064, 6.485, 7.318], [8.396, 0.426, 11.661], [6.047, 5.686, 14.96], [0.117, 4.856, 9.917], [7.974, 3.217, 19.209], [3.913, 1.186, 6.427], [7.9, 6.646, 11.071], [6.566, 4.134, 9.541], [4.562, 9.886, 11.793], [1.547, 6.023, 11.93], [9.46, 9.825, 6.209], [4.951, 4.049, 9.57], [7.665, 1.368, 8.04], [1.809, 9.397, 5.95], [8.011, 7.746, 9.848], [6.841, 5.403, 6.932], [6.835, 9.361, 7.959], [8.457, 9.734, 12.792], [0.614, 3.329, 9.812], [6.793, 7.977, 8.814], [0.389, 10.054, 5.425], [3.007, 0.001, 5.718], [9.271, 2.644, 13.682], [3.948, 2.685, 5.708], [3.449, 4.394, 9.079], [1.074, 7.456, 8.153], [0.328, 6.162, 5.388], [9.141, 1.09, 8.715], [9.542, 6.713, 6.266], [6.842, 0.41, 11.182], [3.537, 4.511, 7.481], [4.689, 1.414, 9.95], [5.273, 2.182, 12.355], [7.256, 5.332, 10.364], [3.166, 1.264, 7.873], [1.465, 8.93, 7.513], [0.608, 2.663, 11.286], [3.28, 7.88, 11.279], [2.218, 7.992, 5.188], [10.196, 9.807, 14.796], [5.933, 1.716, 10.941], [8.254, 5.712, 6.152], [2.04, 0.778, 10.201], [6.946, 0.243, 7.089], [1.422, 1.305, 11.592], [9.869, 8.728, 23.408], [2.865, 2.231, 21.839], [8.114, 4.635, 23.835], [8.118, 0.821, 22.32], [9.863, 2.233, 21.836], [4.616, 0.821, 22.323], [6.296, 2.385, 19.729], [2.45, 3.76, 18.249], [2.866, 7.479, 21.823], [1.117, 9.873, 23.84], [8.123, 8.592, 19.673], [8.12, 9.877, 23.841], [9.867, 4.951, 22.02], [6.368, 8.73, 23.412], [6.366, 10.206, 22.03], [1.119, 6.066, 22.303], [8.385, 5.344, 16.086], [10.426, 3.722, 18.982], [4.614, 9.876, 23.845], [3.101, 9.149, 19.278], [9.872, 7.479, 21.82], [2.868, 3.484, 23.421], [6.366, 3.487, 23.416], [8.115, 2.191, 23.792], [3.054, 2.445, 19.698], [9.865, 3.485, 23.418], [9.868, 10.205, 22.024], [4.676, 6.508, 20.121], [4.429, 10.321, 18.432], [9.997, 5.645, 14.911], [4.618, 2.189, 23.796], [1.194, 0.912, 16.199], [6.539, 7.206, 19.538], [1.117, 0.82, 22.318], [9.801, 2.056, 19.774], [1.144, 6.333, 20.067], [1.117, 7.43, 23.778], [9.784, 7.447, 19.616], [1.117, 4.629, 23.836], [2.176, 2.621, 16.552], [6.292, 1.056, 18.124], [5.961, 9.044, 18.79], [6.367, 4.952, 22.015], [8.12, 7.437, 23.774], [6.362, 2.232, 21.836], [2.869, 4.949, 22.022], [2.937, 7.3, 19.634], [8.118, 6.07, 22.301], [2.61, 6.547, 17.727], [4.618, 4.633, 23.837], [5.262, 0.602, 14.43], [2.867, 8.728, 23.411], [1.175, 1.401, 20.158], [7.752, 10.139, 18.469], [1.113, 2.186, 23.793], [6.487, 6.472, 17.652], [0.191, 2.026, 14.176], [9.55, 4.264, 13.59], [6.369, 7.482, 21.822], [9.457, 0.994, 18.006], [4.723, 3.534, 19.776], [4.559, 0.972, 20.194], [0.487, 4.112, 16.342], [0.03, 9.067, 18.744], [4.62, 7.436, 23.774], [1.377, 6.311, 15.143], [0.933, 5.164, 18.084], [2.867, 10.204, 22.027], [3.531, 2.949, 15.293], [8.052, 0.854, 20.214], [4.617, 6.068, 22.301], [0.006, 9.906, 16.94], [2.535, 7.363, 15.976], [6.936, 6.923, 12.36], [9.993, 6.478, 17.899], [1.043, 0.356, 14.184], [3.236, 1.418, 17.927], [8.432, 9.494, 16.588], [8.394, 8.977, 14.48], [3.975, 7.617, 14.639], [6.364, 8.522, 14.476], [8.686, 3.097, 16.982], [8.146, 6.172, 20.19], [2.597, 1.704, 12.64], [4.295, 5.9, 12.573], [5.667, 3.031, 14.617], [2.951, 10.144, 14.151], [4.304, 9.368, 16.655], [6.405, 3.909, 16.747], [5.577, 6.867, 13.646], [1.553, 8.72, 16.365], [4.661, 9.386, 14.976], [9.085, 7.377, 14.412], [8.081, 2.466, 14.798], [4.08, 0.68, 12.963]]}, "structure_after_r2SCAN": {"cell_angstrom": [10.5, 10.5, 29.0], "elements": "O O Si O Si O Si O O O O Si O Si O O Si O O O O O O Si O O O O Si O O O Si Si Si O O Si O O Si O Si O O Si Si O O Si O Si Si O Si Si O O O O O O O O O O O Si O O Si Si Hf O O Hf O Hf Hf O O O O O O Hf O Hf O O O O O Hf Hf O Hf Hf O O Hf Hf O O Hf Hf Hf O O Hf O Hf O O O O O O Hf Hf O O O Hf O Hf O O O O O O O O O O O O Hf O O O Hf Hf Ti O O Ti O O Ti O O Pr O O O Pr O O O Ti O Ti O O Ti", "tags": "11100011000100101010111111001111011110100100110001010000101110011011010122222211221222221121222212211121121121211122221212121121112111112112112111111111111111111111111", "positions_angstrom": [[7.003, 2.736, 10.3], [3.217, 5.69, 9.955], [0.438, 6.181, 10.758], [10.055, 2.446, 8.951], [4.059, 4.326, 6.001], [10.076, 6.903, 7.792], [3.165, 6.243, 11.483], [0.715, 0.013, 12.272], [9.13, 8.247, 5.914], [6.52, 6.773, 7.755], [8.006, 0.011, 5.846], [4.329, 8.791, 10.529], [5.602, 4.932, 5.935], [1.937, 6.441, 5.693], [1.014, 7.354, 9.764], [5.473, 0.71, 6.583], [6.923, 5.196, 16.346], [7.048, 4.171, 7.987], [8.752, 1.712, 12.344], [9.766, 10.467, 7.699], [9.183, 0.322, 10.168], [5.568, 7.985, 9.904], [3.72, 9.549, 9.24], [3.435, 0.636, 9.307], [2.211, 3.368, 9.345], [9.518, 6.489, 11.475], [3.003, 5.303, 5.155], [2.064, 6.485, 7.318], [8.429, 0.29, 11.617], [6.15, 5.396, 14.866], [0.16, 4.831, 9.902], [8.166, 2.874, 19.17], [3.913, 1.186, 6.427], [7.958, 6.59, 11.018], [6.582, 4.088, 9.536], [4.571, 9.884, 11.732], [1.595, 5.964, 11.908], [9.46, 9.825, 6.209], [4.966, 4.01, 9.578], [7.665, 1.368, 8.04], [1.809, 9.397, 5.95], [8.025, 7.722, 9.828], [6.841, 5.403, 6.932], [6.835, 9.361, 7.959], [8.518, 9.573, 12.713], [0.638, 3.299, 9.814], [6.793, 7.977, 8.814], [0.389, 10.054, 5.425], [3.007, 0.001, 5.718], [9.364, 2.425, 13.656], [3.948, 2.685, 5.708], [3.471, 4.369, 9.075], [1.074, 7.456, 8.153], [0.328, 6.162, 5.388], [9.141, 1.09, 8.715], [9.542, 6.713, 6.266], [6.874, 0.317, 11.141], [3.537, 4.511, 7.481], [4.757, 1.352, 9.89], [5.344, 2.106, 12.33], [7.319, 5.271, 10.333], [3.166, 1.264, 7.873], [1.465, 8.93, 7.513], [0.636, 2.604, 11.278], [3.321, 7.834, 11.314], [2.218, 7.992, 5.188], [10.337, 9.528, 14.672], [5.983, 1.636, 10.906], [8.254, 5.712, 6.152], [2.092, 0.771, 10.166], [6.946, 0.243, 7.089], [1.467, 1.253, 11.56], [10.063, 8.336, 23.27], [3.059, 1.838, 21.701], [8.308, 4.242, 23.697], [8.311, 0.428, 22.182], [10.057, 1.84, 21.698], [4.81, 0.428, 22.185], [6.476, 2.031, 19.61], [2.631, 3.448, 18.155], [3.059, 7.086, 21.685], [1.311, 9.48, 23.702], [8.293, 8.241, 19.52], [8.314, 9.484, 23.703], [10.061, 4.559, 21.882], [6.561, 8.337, 23.274], [6.559, 9.813, 21.893], [1.312, 5.674, 22.165], [8.521, 5.106, 15.996], [10.603, 3.361, 18.812], [4.807, 9.484, 23.708], [3.282, 8.764, 19.159], [10.066, 7.086, 21.682], [3.061, 3.092, 23.283], [6.56, 3.095, 23.278], [8.308, 1.798, 23.654], [3.229, 2.11, 19.577], [10.059, 3.093, 23.28], [10.062, 9.813, 21.886], [4.864, 6.13, 19.992], [4.592, 9.976, 18.339], [10.126, 5.422, 14.827], [4.812, 1.796, 23.658], [1.331, 0.622, 16.09], [6.714, 6.879, 19.426], [1.311, 0.427, 22.18], [9.988, 1.697, 19.633], [1.326, 5.966, 19.93], [1.311, 7.038, 23.641], [9.961, 7.12, 19.482], [1.311, 4.236, 23.698], [2.345, 2.301, 16.46], [6.45, 0.718, 18.003], [6.126, 8.722, 18.707], [6.561, 4.56, 21.877], [8.314, 7.044, 23.636], [6.556, 1.839, 21.698], [3.062, 4.557, 21.884], [3.135, 6.918, 19.504], [8.311, 5.677, 22.163], [2.788, 6.218, 17.588], [4.812, 4.241, 23.699], [5.395, 0.417, 14.358], [3.06, 8.335, 23.273], [1.362, 1.044, 20.022], [7.91, 9.811, 18.334], [1.306, 1.793, 23.655], [6.608, 6.227, 17.516], [0.28, 1.794, 14.122], [9.618, 4.041, 13.543], [6.563, 7.09, 21.684], [9.601, 0.706, 17.836], [4.907, 3.172, 19.674], [4.735, 0.616, 20.077], [0.631, 3.835, 16.228], [0.143, 8.775, 18.605], [4.814, 7.043, 23.636], [1.524, 6.04, 15.031], [1.124, 4.847, 17.958], [3.061, 9.811, 21.889], [3.692, 2.624, 15.204], [8.246, 0.477, 20.073], [4.811, 5.676, 22.164], [0.147, 9.616, 16.808], [2.683, 7.077, 15.862], [7.006, 6.813, 12.319], [10.183, 6.164, 17.764], [1.137, 0.13, 14.08], [3.397, 1.084, 17.817], [8.566, 9.186, 16.432], [8.508, 8.747, 14.393], [4.078, 7.418, 14.529], [6.457, 8.305, 14.393], [8.887, 2.907, 16.949], [8.333, 5.83, 20.042], [2.642, 1.64, 12.613], [4.367, 5.778, 12.484], [5.879, 2.766, 14.599], [3.054, 9.991, 14.076], [4.484, 9.122, 16.53], [6.587, 3.65, 16.706], [5.668, 6.655, 13.585], [1.715, 8.441, 16.267], [4.78, 9.198, 14.846], [9.198, 7.145, 14.32], [8.226, 2.186, 14.81], [4.122, 0.627, 12.952]]}, "notes_on_the_results": {"known_limit": "Where our DFT code holds a lanthanide's 4f shell in the core, it uses pslibrary's PAW files with an added f projector. That projector was set by agreement with VASP, so a repeat in VASP isn't wholly independent. "}, "run_times": ["melt and quench of 2 cells with the learned potential PET-MAD, 64 runs (167 atoms): 2,218 to 6,392 s each on 4 vCPUs (AMD EPYC, Intel Xeon).", "r²SCAN relaxation in our DFT code, 128 runs (167 atoms): 130 to 1,013 s each on 16 vCPUs (AMD EPYC, Intel Xeon).", "HSE06 single point in our DFT code, 4 runs (167 atoms): 500 to 757 s each on 16 vCPUs (AMD EPYC)."]}